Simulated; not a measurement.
{"formula": "C7H7N5S", "space_group": "C2/c", "property": "relaxed structure and formation energy", "method": {"name": "r²SCAN+rVV10", "program": "dft", "known_error": "On molecular and organic crystals with hydrogen in our tests, none with a Hubbard U, it put 14 formation energies 0.1 eV per atom below their measured enthalpies, and made volumes 5% too small, on average. Its competing phases and elements may have used any of our builds. Put on one zero, their energies agreed within 0.13 meV per atom in nine of ten, but about one magnetic run in fifty ended in another state."}, "notes": ["The hull is built from a list of measured and predicted phases of these elements, in the same method. Most of those were relaxed by a learned potential and then loosely by DFT, which in a few left the potential's cell as it was.", "The formation energy leaves out zero-point energy, which matters with so much hydrogen, and in our tests those of compounds rich in N–H bonds lay 0.06 to 0.19 eV per atom below their measured enthalpies.", "The cohesive energy is relative to free atoms, and not to free molecules.", "An organic compound can lie far above the hull and still keep, since its bonds change only over high barriers.", "The groups are judged by their atoms' distances, and leave out bonds to metals.", "A label such as C1 counts that element's sites, in the structure's order.", "The formation energy is relative to graphite, H₂ molecules, N₂ molecules and orthorhombic S₈.", "Our list of phases has no other structure of this formula, so none was compared.", "In a crystal of molecules, the gap in r²SCAN+rVV10 was typically 35 to 45% narrower than by G₀W₀ in our tests."], "values": {"formation_energy_eV_per_atom": 0.045, "energy_above_hull_meV_per_atom": 242, "cohesive_energy_eV_per_atom": 4.82, "band_gap_eV": 2.44, "gap_is_direct": true, "least_direct_gap_eV": 2.44, "density_g_per_cm3": 1.59, "volume_Å3_per_atom": 10.09, "magnetic_order": "none", "covalent_groups_of_non_metals_per_formula_unit": {"C7H7N5S": 1}, "dimensions_of_bonding": 0, "is_polar": false, "nearest_neighbours_Å": {"H–N": 1.02, "C–H": 1.08, "C–N": 1.32, "C–C": 1.38, "C–S": 1.67}, "neighbours": {"C1 and C2": "1 H at 1.09 Å, 1 N at 1.33 to 1.34 Å and 1 C at 1.38 to 1.39 Å (N–C–C 123°)", "C3 and C4": "1 H at 1.08 Å and 2 C at 1.38 to 1.40 Å (C–C–C 119°)", "C5": "3 C (1 at 1.39, 1 at 1.40 and 1 at 1.46 Å)", "C6": "2 N at 1.34 and 1.38 Å (103° apart) and 1 S at 1.67 Å", "C7": "2 N at 1.32 and 1.38 Å and 1 C at 1.46 Å", "H1, H2, H3 and H5": "1 C at 1.08 to 1.09 Å", "H4": "1 N at 1.07 Å, facing 1 N at 1.68 Å (N–H···N 173°)", "H6": "1 N at 1.02 Å, with 1 S to the side at 2.70 Å (N–H···S 108°)", "H7": "1 N at 1.03 Å, facing 1 S at 2.49 Å (N–H···S 146°)", "N1": "2 C at 1.33 and 1.34 Å (118° apart)", "N2": "1 H at 1.07 Å, 1 C at 1.34 Å and 1 N at 1.35 Å (C–N–N 113°)", "N3": "2 H at 1.02 and 1.03 Å (106° apart) and 1 N at 1.40 Å", "N4": "1 C at 1.32 Å and 1 N at 1.35 Å (C–N–N 106°)", "N5": "2 C at 1.38 Å and 1 N at 1.40 Å", "S": "1 C at 1.67 Å"}, "lowest_mixture_of_other_formulas": [{"formula": "C3H6N6", "space_group": "P2_1/c", "share_of_atoms": 0.542, "formation_energy_eV_per_atom": -0.23}, {"formula": "C", "share_of_atoms": 0.242}, {"formula": "(NH4)2S5", "space_group": "P2_1/c", "share_of_atoms": 0.125, "formation_energy_eV_per_atom": -0.3, "structure_is_from": "the Materials Project"}, {"formula": "(NH4)2S", "space_group": "Fm-3m", "share_of_atoms": 0.092, "formation_energy_eV_per_atom": -0.377, "structure_is_from": "OQMD"}], "energy_above_that_mixture_meV_per_atom": 242}, "structure": {"cell": {"a": 7.485, "b": 14.607, "c": 14.845, "beta": 95.81}, "sites": [["C", "8f", 0.007, 0.208, 0.027], ["C", "8f", 0.011, 0.3565, 0.5229], ["C", "8f", 0.0721, 0.2294, 0.3959], ["C", "8f", 0.092, 0.3848, 0.4475], ["C", "8f", 0.1236, 0.32, 0.382], ["C", "8f", 0.1851, 0.0912, 0.8174], ["C", "8f", 0.2079, 0.3395, 0.2999], ["H", "8f", -0.0127, 0.4052, 0.5756], ["H", "8f", 0.0471, 0.1382, 0.0133], ["H", "8f", 0.0944, 0.1767, 0.3472], ["H", "8f", 0.1216, 0.2214, 0.8747], ["H", "8f", 0.1323, 0.4553, 0.4418], ["H", "8f", 0.1731, 0.4499, 0.7403], ["H", "8f", 0.1813, 0.0319, 0.1712], ["N", "8f", 0.0382, 0.2703, 0.9639], ["N", "8f", 0.173, 0.1829, 0.8221], ["N", "8f", 0.1994, 0.4908, 0.796], ["N", "8f", 0.236, 0.2259, 0.7512], ["N", "8f", 0.2373, 0.4232, 0.2618], ["S", "8f", 0.1296, 0.0108, 0.8899]], "relaxed_in": "r²SCAN+rVV10", "before_relaxation": {"source": "a measured one from the Crystallography Open Database", "space_group": "C2/c", "cell": {"a": 7.722, "b": 14.215, "c": 15.068, "beta": 93.43}, "sites": [["C", "8f", 0.0178, 0.2137, 0.0293], ["C", "8f", 0.033, 0.3592, 0.5219], ["C", "8f", 0.0586, 0.2325, 0.3945], ["C", "8f", 0.1126, 0.3846, 0.4466], ["C", "8f", 0.1268, 0.3201, 0.3811], ["C", "8f", 0.1781, 0.0945, 0.816], ["C", "8f", 0.2111, 0.3371, 0.299], ["H", "8f", 0.0247, 0.4041, 0.5663], ["H", "8f", 0.063, 0.1538, 0.0219], ["H", "8f", 0.065, 0.1862, 0.3512], ["H", "8f", 0.1229, 0.2172, 0.8624], ["H", "8f", 0.1562, 0.445, 0.4404], ["H", "8f", 0.2358, 0.4458, 0.7537], ["H", "8f", 0.2407, 0.018, 0.155], ["N", "8f", 0.0323, 0.2751, 0.9647], ["N", "8f", 0.1676, 0.1874, 0.8197], ["N", "8f", 0.202, 0.49, 0.7918], ["N", "8f", 0.2341, 0.2306, 0.7495], ["N", "8f", 0.2429, 0.4208, 0.26], ["S", "8f", 0.1159, 0.0143, 0.8875]]}}, "measured": ["Measured at an unlisted temperature: a = 7.722 Å, b = 14.215 Å, c = 15.068 Å and β = 93.43° (Zou et al., Acta Crystallographica E, 2008; COD 2217004). The relaxed volume is 2.2% smaller. In the measured cell, the relaxed fractional coordinates put every atom but H within 0.18 Å of its measured place, and every H within 0.57 Å. A measured place of H is often rough, above all where it was found with X-rays, which hardly see H and put it too near the atom that it is bonded to."], "notes_on_the_results": {"notes": ["DFT reaches this structure both by itself and after a learned potential has taken the relaxation's first steps. No distortion of lower symmetry was looked for, except any that an order of spins or orbitals brings, so the crystal may be unstable against one.", "The strongest bonds, judged by their lengths, form separate C₇H₇N₅S groups, and the shortest contact between those is H–N at 1.68 Å. Between atoms other than H it is N–N at 2.74 Å.", "No moments survive from a start with parallel spins.", "The band gap is direct, at the zone-boundary point k = (0, 1, 0). The conduction bands are as low at Γ, to within 0.01 eV. Here k is in the reciprocal axes of the conventional cell."]}, "run_times": {"relaxation_and_ground_state": ["The learned potential PET-MAD, first guess at the structure, which DFT may not use (80 atoms): 33 s on 4 vCPUs (Intel Xeon).", "r²SCAN+rVV10 single point, 2 runs (80 atoms, 12 k-points, spin-polarised): 15 to 43 s each on 16 vCPUs (Intel Xeon).", "r²SCAN+rVV10 relaxation, 4 runs (80 atoms): from 17 s (12 k-points, 2 steps) to 78 s (12 k-points, 16 steps) on 16 vCPUs (Intel Xeon), summing to 3.8 min.", "r²SCAN+rVV10 single point with band energies, 2 runs (80 atoms, 12 k-points): 20 s (bands at 22 k-points) and 72 s (bands at 61 k-points) on 16 vCPUs (Intel Xeon).", "Together these used 1.7 vCPU-hours."]}}